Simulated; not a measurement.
{"material": "amorphous Si₀.₆Hf₀.₄O₂ on 4H-SiC", "family": "amorphous insulators on GaN and silicon carbide", "design": {"channel": "4H-SiC", "host": "Si", "guest": "Hf", "share": 0.4, "nitrogen": 0}, "what": "one cell of amorphous Si₀.₆Hf₀.₄O₂", "formula": "Hf14O70Si21", "method": "Quenched from the melt with the learned potential PET-MAD, which also gave the vibrations, and relaxed with its cell in r²SCAN (our DFT code). The gap with vibrations is from one snapshot, so its difference from the gap at rest is noisy. A gap is at Γ. It passes over one filled level for every 20 anions, and up to as many empty ones that are spread over fewer than ten atoms. The optical permittivity is from r²SCAN in VASP.", "check_against_measurements": {"summary": "Barriers for holes were compared with 18 photoemission values from three groups, mostly of simple oxides on GaN. A change of insulator within one group's values was 0.63 eV off, against 1.03 eV for predicting no change, but among the metal oxides alone it was hardly better than predicting no change. Barriers for electrons failed the same check (1.6 eV off, no better than no change), and oxynitrides, the interface's own dipole and the other properties are unchecked.", "properties": {"barrier for holes": {"bar": "missed, with an error in a change of 0.63 eV, where 0.5 was allowed and predicting no change gives 1.03", "least_change_taken_as_resolved": "0.65 eV"}}, "failed": {"barrier for electrons": "an error in a change of 1.63 eV, against a bar of 0.50 and 1.60 for predicting no change"}}, "known_limit": "Against 12 measured cases on GaN and SiC, ten of this method's conduction edges were within about 0.8 eV, as often high as low. MgO's was about 3 eV too low, and that of an oxide of Al and Ti 1.5 eV too high. So a change in the barrier for electrons between insulators was no better than predicting none.", "caveats": ["By our own rule, a cell is partly crystallised if its cations' strongest Bragg peak is over half a perfect crystal's. Glassy ones have 0.15 to 0.4 of it, and some lie between.", "The hybrid's gaps of these glasses can miss those of real films by about 2 eV either way. Silica's is 9.9 eV against a measured 8.9 (Afanas'ev and Stesmans, 2000), and MgO's barriers on GaN are 2.3 eV for holes and 0.1 for electrons, against a measured 1.2 and 2.8 (Supardan and colleagues, 2019)."], "quench_ps": 13.8, "partly_crystallised": false, "density_g_cm3": 4.25, "optical_permittivity_zz": 2.533, "gap_ev": {"r2scan": 5.332, "hse06": 6.407, "dielectric_dependent_pbe0": 8.57, "dielectric_dependent_pbe0_with_vibrations": 8.195}, "cations": {"Hf": {"anions_around": 5.5, "median_bond_angstrom": 2.037}, "Si": {"anions_around": 4.0, "median_bond_angstrom": 1.619}}, "largest_force_left_ev_angstrom": 0.058, "structure_from_learned_potential": {"lattice_angstrom": [[11.76, 0.0, 0.0], [0.0, 11.76, 0.0], [0.0, 0.0, 11.76]], "sites_fractional": [["O", 0.4371, 0.9106, 0.3815], ["O", 0.6509, 0.9422, 0.2995], ["O", 0.7201, 0.8448, 0.0999], ["O", 0.2075, 0.9551, 0.4603], ["O", 0.2698, 0.9031, 0.9199], ["O", 0.0975, 0.9566, 0.0604], ["O", 0.7962, 0.0082, 0.7315], ["Si", 0.1414, 0.5162, 0.8275], ["Si", 0.0959, 0.0298, 0.4202], ["O", 0.2683, 0.2588, 0.9115], ["Si", 0.4025, 0.6773, 0.6777], ["O", 0.6281, 0.2407, 0.0045], ["O", 0.9103, 0.8727, 0.599], ["Si", 0.18, 0.607, 0.5803], ["Si", 0.631, 0.313, 0.3537], ["O", 0.8882, 0.4162, 0.5652], ["Hf", 0.8079, 0.0917, 0.3696], ["O", 0.833, 0.1039, 0.9693], ["O", 0.1038, 0.7132, 0.5366], ["O", 0.1434, 0.0683, 0.292], ["Hf", 0.8937, 0.4543, 0.1758], ["Hf", 0.1152, 0.2326, 0.2287], ["Si", 0.7908, 0.9404, 0.6141], ["O", 0.9052, 0.6429, 0.7254], ["O", 0.6364, 0.3907, 0.2371], ["O", 0.2523, 0.536, 0.9031], ["Si", 0.8978, 0.5931, 0.8568], ["O", 0.763, 0.0263, 0.512], ["O", 0.4098, 0.6507, 0.0589], ["O", 0.5141, 0.3981, 0.8452], ["Hf", 0.8252, 0.7156, 0.1029], ["O", 0.898, 0.4409, 0.3391], ["O", 0.6077, 0.0434, 0.1098], ["O", 0.3001, 0.9261, 0.1443], ["Si", 0.1568, 0.261, 0.8312], ["O", 0.5097, 0.3094, 0.415], ["Hf", 0.2862, 0.8877, 0.306], ["O", 0.3245, 0.4196, 0.4145], ["O", 0.3188, 0.7194, 0.2618], ["Hf", 0.4118, 0.5163, 0.9568], ["O", 0.0915, 0.1202, 0.5207], ["O", 0.3837, 0.3849, 0.0509], ["O", 0.6867, 0.8504, 0.62], ["Si", 0.4338, 0.683, 0.1905], ["Si", 0.8568, 0.3604, 0.443], ["Hf", 0.1106, 0.6879, 0.2031], ["Hf", 0.2412, 0.0978, 0.5988], ["O", 0.6784, 0.1893, 0.3217], ["O", 0.1304, 0.334, 0.3577], ["O", 0.1641, 0.5489, 0.292], ["Si", 0.6982, 0.9608, 0.169], ["O", 0.1467, 0.496, 0.5114], ["Si", 0.5508, 0.853, 0.3337], ["Si", 0.6367, 0.7419, 0.5538], ["O", 0.9451, 0.8034, 0.1749], ["O", 0.7975, 0.4996, 0.8322], ["O", 0.4248, 0.1566, 0.0351], ["O", 0.9684, 0.5974, 0.1429], ["O", 0.1784, 0.1793, 0.7265], ["O", 0.6081, 0.7649, 0.422], ["O", 0.5206, 0.7888, 0.2142], ["O", 0.12, 0.8367, 0.2841], ["Si", 0.3977, 0.3309, 0.4914], ["Hf", 0.9312, 0.2269, 0.0219], ["O", 0.8548, 0.6893, 0.942], ["O", 0.8935, 0.2309, 0.4128], ["O", 0.7396, 0.2735, 0.8023], ["O", 0.017, 0.3461, 0.1369], ["O", 0.1781, 0.7487, 0.0645], ["O", 0.1377, 0.5995, 0.7142], ["Hf", 0.7839, 0.5144, 0.6498], ["Si", 0.26, 0.8757, 0.7855], ["O", 0.0216, 0.5453, 0.8929], ["O", 0.127, 0.842, 0.7601], ["O", 0.6289, 0.4613, 0.6697], ["O", 0.591, 0.4942, 0.0334], ["O", 0.8224, 0.0123, 0.2071], ["O", 0.7417, 0.5738, 0.1711], ["Si", 0.1918, 0.4524, 0.387], ["O", 0.7175, 0.3705, 0.4454], ["O", 0.8208, 0.3679, 0.0371], ["Si", 0.5546, 0.1235, 0.0112], ["O", 0.2983, 0.9747, 0.7005], ["Si", 0.2132, 0.8836, 0.0441], ["O", 0.7304, 0.642, 0.5593], ["O", 0.9863, 0.1372, 0.156], ["O", 0.4387, 0.5666, 0.7579], ["O", 0.3384, 0.2108, 0.521], ["O", 0.0446, 0.2308, 0.9045], ["Si", 0.6143, 0.5091, 0.1702], ["Hf", 0.0033, 0.9637, 0.1995], ["Si", 0.3326, 0.2584, 0.0324], ["Hf", 0.0156, 0.7667, 0.6657], ["O", 0.2463, 0.2341, 0.1349], ["Hf", 0.6814, 0.375, 0.9233], ["O", 0.5114, 0.574, 0.2342], ["O", 0.5788, 0.0625, 0.8899], ["O", 0.9679, 0.9932, 0.3782], ["O", 0.344, 0.766, 0.7618], ["O", 0.4266, 0.3879, 0.6175], ["Hf", 0.7315, 0.1118, 0.841], ["O", 0.3146, 0.6349, 0.5801], ["Si", 0.5026, 0.4461, 0.7148], ["O", 0.1381, 0.3886, 0.781], ["O", 0.5187, 0.7124, 0.6182]]}, "structure_after_r2scan": {"lattice_angstrom": [[11.911, 0.409, -0.148], [0.409, 11.898, 0.19], [-0.148, 0.19, 11.621]], "sites_fractional": [["O", 0.4327, 0.9101, 0.3589], ["O", 0.6444, 0.927, 0.2967], ["O", 0.7248, 0.8578, 0.0985], ["O", 0.2103, 0.9089, 0.4575], ["O", 0.2367, 0.8972, 0.9078], ["O", 0.075, 0.9514, 0.0576], ["O", 0.7756, 0.9917, 0.7303], ["Si", 0.1379, 0.5272, 0.8297], ["Si", 0.122, 0.0118, 0.4239], ["O", 0.2619, 0.2692, 0.9217], ["Si", 0.3916, 0.6839, 0.6679], ["O", 0.631, 0.2547, 0.0049], ["O", 0.8863, 0.8588, 0.5895], ["Si", 0.175, 0.6024, 0.571], ["Si", 0.6441, 0.3142, 0.3524], ["O", 0.8865, 0.4274, 0.5705], ["Hf", 0.8359, 0.1014, 0.3797], ["O", 0.8444, 0.0915, 0.9784], ["O", 0.085, 0.6998, 0.5182], ["O", 0.1655, 0.0509, 0.2938], ["Hf", 0.8922, 0.4484, 0.173], ["Hf", 0.1228, 0.2212, 0.2389], ["Si", 0.7713, 0.9371, 0.6059], ["O", 0.8998, 0.6478, 0.7239], ["O", 0.6514, 0.3927, 0.2343], ["O", 0.257, 0.5356, 0.8908], ["Si", 0.9006, 0.6061, 0.8616], ["O", 0.7641, 0.0362, 0.5083], ["O", 0.4045, 0.6491, 0.0508], ["O", 0.5018, 0.3929, 0.8469], ["Hf", 0.8184, 0.7171, 0.102], ["O", 0.8934, 0.4367, 0.3393], ["O", 0.6219, 0.0633, 0.1202], ["O", 0.2834, 0.9096, 0.1302], ["Si", 0.1458, 0.2727, 0.8476], ["O", 0.5224, 0.3037, 0.4072], ["Hf", 0.2826, 0.8738, 0.2983], ["O", 0.3354, 0.4197, 0.4088], ["O", 0.3285, 0.7104, 0.2624], ["Hf", 0.4113, 0.5116, 0.9589], ["O", 0.1306, 0.1128, 0.5111], ["O", 0.3773, 0.3885, 0.0614], ["O", 0.6644, 0.8608, 0.5926], ["Si", 0.4351, 0.6805, 0.1818], ["Si", 0.8582, 0.3647, 0.452], ["Hf", 0.0957, 0.6816, 0.1954], ["Hf", 0.2543, 0.129, 0.6191], ["O", 0.7034, 0.1953, 0.3194], ["O", 0.1479, 0.3283, 0.358], ["O", 0.1626, 0.5451, 0.2898], ["Si", 0.703, 0.9647, 0.1793], ["O", 0.1585, 0.4856, 0.5121], ["Si", 0.5444, 0.8449, 0.3155], ["Si", 0.6158, 0.7471, 0.5463], ["O", 0.9396, 0.7933, 0.1784], ["O", 0.8207, 0.5012, 0.8458], ["O", 0.4338, 0.1688, 0.0391], ["O", 0.9598, 0.5895, 0.1376], ["O", 0.1704, 0.2057, 0.7327], ["O", 0.5946, 0.7492, 0.4092], ["O", 0.518, 0.784, 0.1946], ["O", 0.1164, 0.8252, 0.2741], ["Si", 0.4192, 0.3369, 0.4904], ["Hf", 0.929, 0.2162, 0.0335], ["O", 0.8427, 0.7013, 0.9384], ["O", 0.9069, 0.2356, 0.4388], ["O", 0.7549, 0.2631, 0.8093], ["O", 0.0168, 0.3347, 0.144], ["O", 0.1609, 0.7418, 0.0567], ["O", 0.131, 0.6001, 0.7057], ["Hf", 0.7889, 0.5224, 0.6644], ["Si", 0.2416, 0.8782, 0.7719], ["O", 0.0311, 0.5806, 0.9], ["O", 0.1156, 0.8497, 0.7276], ["O", 0.6469, 0.4608, 0.7223], ["O", 0.5913, 0.4933, 0.0249], ["O", 0.8248, 0.0024, 0.2287], ["O", 0.7395, 0.5746, 0.16], ["Si", 0.2005, 0.4464, 0.3846], ["O", 0.7199, 0.3701, 0.4515], ["O", 0.8205, 0.3597, 0.0392], ["Si", 0.5647, 0.1411, 0.0157], ["O", 0.2867, 0.9851, 0.7027], ["Si", 0.1914, 0.8748, 0.0359], ["O", 0.7038, 0.6404, 0.5773], ["O", 0.9823, 0.1331, 0.1823], ["O", 0.4449, 0.5755, 0.7498], ["O", 0.3621, 0.2276, 0.5435], ["O", 0.0451, 0.2253, 0.9204], ["Si", 0.62, 0.5093, 0.162], ["Hf", 0.9991, 0.9505, 0.2058], ["Si", 0.3321, 0.2647, 0.0428], ["Hf", 0.0084, 0.7613, 0.6506], ["O", 0.2498, 0.231, 0.1441], ["Hf", 0.6867, 0.3773, 0.9114], ["O", 0.5179, 0.5711, 0.2282], ["O", 0.5894, 0.0774, 0.8964], ["O", 0.9896, 0.9951, 0.389], ["O", 0.3287, 0.769, 0.7519], ["O", 0.4636, 0.4047, 0.6037], ["Hf", 0.7416, 0.103, 0.8463], ["O", 0.3041, 0.6365, 0.5747], ["Si", 0.5114, 0.4532, 0.7202], ["O", 0.1101, 0.401, 0.8032], ["O", 0.4961, 0.7337, 0.6061]]}, "run_times": ["r²SCAN and HSE06 on the channel's crystal in our DFT code (8 atoms): 8 s on 16 vCPUs (Intel Xeon).", "melt, quench and vibrations of the glass with PET-MAD, 6 runs (105 atoms): 2,410 to 2,754 s each on 4 vCPUs (AMD EPYC).", "r²SCAN relaxation of the glass in our DFT code, 6 runs (105 atoms): 123 to 707 s each on 16 vCPUs (AMD EPYC, Intel Xeon).", "levels of the glass in our DFT code, once with HSE06 and twice with dielectric-dependent PBE0, 6 runs (105 atoms): 325 to 522 s each on 16 vCPUs (AMD EPYC).", "melt and quench of the insulator on the channel with PET-MAD, 10 runs (285 atoms): 1,143 to 1,670 s each on 16 vCPUs (AMD EPYC).", "r²SCAN relaxation of the stack in our DFT code, 10 runs (381 atoms): 181 to 527 s each on 16 vCPUs (AMD EPYC, Intel Xeon)."]}